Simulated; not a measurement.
{"formula": "Ca2BiVO6", "space_group": "Cmc2_1", "property": "point defect", "of": {"defect": "N on O's site", "site": ["O", "4a", 0, 0.0534, 0.3216]}, "method": {"name": "r²SCAN supercell at one k-point, searched from several starting structures in PBEsol, corrected for its size, and set against HSE06's band edges", "program": "VASP 6.6.1, with our DFT code for the band edges and the permittivity, and pydefect 0.10.1 for the correction", "known_error": "Twenty-four acceptors' levels were 0.26 eV from measured ones on average, and mostly too deep; formation energies were 0.5 eV off for Schottky and Frenkel pairs, nearly all in halides, and a like calculation of neutral oxygen vacancies was 0.8 eV off."}, "notes": ["N₂ and O₂ are taken as no richer than at 1000 K and 1 bar, and all else is at 0 K.", "Its structure at a charge of +1 isn't described here, and may differ by bonds that are broken or made. Only the nearest neighbours are listed, so longer bonds may be left out. In such a compound of Bi and V, HSE06's gap may be too wide as well as too narrow, and the levels' depths err with it. The edges' error also passes into the formation energies of charged states, and of those with a shallow or localised carrier."], "caution": "Some of these results are doubtful; see the notes after them.", "values": {"host_band_gap_eV": 4.2, "stable_charges": null, "transition_levels": [{"charges": "+2/+1", "above_valence_band_eV": null, "below_conduction_band_eV": null}, {"charges": "+1/0", "above_valence_band_eV": null, "below_conduction_band_eV": null}, {"charges": "0/-1", "above_valence_band_eV": 0.86, "below_conduction_band_eV": 3.34}], "formation_energy_with_fermi_level_at_valence_band_top_eV": {"+3": null, "+2": null, "+1": null, "0": 3.74, "-1": 4.6}, "formation_energy_with_fermi_level_in_mid_gap_eV": 2.5, "growth_for_these_energies": {"favours_the_defect": "most", "chemical_potentials_from_elements_at_0_K_eV": {"N": -1.03, "O": -2.5}, "in_equilibrium_with": ["elemental Bi", "N₂ gas at 1000 K and 1 bar", "solid Ca₁₀V₆O₂₅ from the Materials Project", "solid CaO from the Materials Project"]}, "unpaired_electrons": {"+2": null, "+1": 0, "0": 1, "-1": 0}, "capture_of_a_carrier": {"charge_before": 0, "captures": "electron", "zero_phonon_line_eV": 3.34, "relaxation_energy_eV": 1.07, "mean_phonon_energy_meV": 69, "huang_rhys_factor": null, "classical_barrier_to_nonradiative_capture_eV": null, "emission_peak_if_radiative_eV": 2.28, "emission_width_at_300_K_eV": 0.68}}, "structure": {"cell": {"a": 8.877, "b": 11.937, "c": 5.545}, "sites": [["Ca", "8b", 0.1965, 0.1064, 0], ["Bi", "4a", 0, 0.4099, 0.0139], ["V", "4a", 0, 0.1836, 0.4523], ["O", "4a", 0, 0.0534, 0.3216], ["O", "4a", 0, 0.1825, 0.7621], ["O", "8b", 0.1525, 0.496, 0.7532], ["O", "8b", 0.1559, 0.2475, 0.3343]], "relaxed_in": "r²SCAN", "starting_structure": "a calculated one from the Materials Project"}, "ground_state": {"method": "r²SCAN", "program": "our DFT code", "energy_above_hull_meV_per_atom": 0, "magnetic_order": "none"}, "notes_on_the_results": {"notes": ["Charges from +3 to −1 were calculated, in a supercell of 80 atoms whose images lie 10.5 Å apart. There, at one mean-value k-point, away from Γ, VASP relaxed 21 defect structures with PBEsol, and then, with r²SCAN, the best at each charge that the defect held. A relaxation stops, often at its first step in the second functional, once it is predicted to gain under 4 meV more in the first or 8 meV in the second, and that gain is counted. One that runs out of steps may have up to 50 meV left. The size correction (after Kumagai and Oba) uses a static permittivity of 9.9 to 15.7 by axis. Of three sites it is on the one that is lowest at a charge of −1, by 0.20 and 0.60 eV in PBEsol. Its other charges were started only there, and on another site its levels may differ. Of the four sites that O has, only three were calculated.", "Aligned by the mean electrostatic potential, HSE06's valence-band top lies 0.43 eV below r²SCAN's, and its conduction-band bottom 0.55 eV above r²SCAN's, whose gap is 3.22 eV with the supercell's settings. These values leave out spin–orbit coupling, which hardly changes the ground state's gap. Unless it is said below, a deep level stays put while those edges move, so its depth changes by that edge's shift.", "At a charge of −1, it has 1 V at 1.70 Å, where O had 1 V at 1.72 Å. At a charge of 0, with one unpaired electron and 61% of the atoms' spin on one N, it has 1 V at 1.79 Å, where O had 1 V at 1.72 Å. At a charge of +2, with one unpaired electron and 81% of the atoms' spin on one N and one O, it has 1 O at 1.36 Å and 1 V at 1.90 Å, where O had 1 V at 1.72 Å, and lies 1.2 Å off the site, and one O atom has moved 1.6 Å towards the defect's site.", "At a charge of 0 the defect can capture an electron from the conduction-band bottom, which frees 3.34 eV. The atoms then move, by 3.0 amu^½ Å in mass-weighted distance, and give 1.07 eV to phonons, so the emission peaks at 2.28 eV. Of that relaxation, 0.32 eV is the correction for the cell's size, mostly for the ions' polarisation beyond it. The motion and its forces are only those within the cell. By the forces that set off that motion, the phonons' mean energy is 69 meV. That makes the band 0.64 eV wide at half its height in the cold, and 0.68 eV at 300 K. The classical barrier to capture and the Huang–Rhys factor are too sensitive to the small forces that were left on the initial structure to be given. Any error in HSE06's gap passes into these energies. Stiff modes rule the phonons' mean energy, so a Huang–Rhys factor made from it would be a lower bound. The electron is taken from its band's edge, though by this method it first traps itself in this crystal, by 0.94 eV, which would lower the zero-phonon line by as much. In our tests in GaN, this method's emission peaks were 0.15 to 0.9 eV too low.", "Where this defect's charge is +3, +2 or +1, an atom has left its site, or a carrier lies some way off, so the defect has no clear centre. The size correction's point charge is then put at whichever of several places, among the defect's parts, makes the correction largest. One point charge describes so extended a defect only roughly, so those energies and their levels are less sure.", "The closed shell at a charge of +1 came out unstable beside a stable open one, from whose structure it wasn't started. So a lower form or spin of it may have been missed, and its energy and levels aren't settled.", "These numbers aren't settled, and are only for information. With the Fermi level at the valence-band top, the formation energy came out at 3.62 eV at a charge of +1.", "With two or more holes, this defect may have a lower structure than the search found, since the atoms around it can then bond or move in more ways than were tried. So the values that this is likeliest to change aren't given, and the others are for the structures that were found.", "The remaining notes are on the crystal's structure and ground state.", "Without spin–orbit coupling, a wide gap in r²SCAN of an oxide of Bi is typically within about 10% of the measured edge of absorption."]}, "run_times": {"this_property": ["Our DFT code, r²SCAN single point (20 atoms, 36 k-points): 10 s on 4 vCPUs (AMD EPYC 9R45).", "Our DFT code, HSE06 single point with band energies (20 atoms, 36 k-points, bands at 4 k-points): 1.8 min on 16 vCPUs (AMD EPYC).", "Our DFT code, r²SCAN single point with band energies (20 atoms, 64 k-points, bands at 4 k-points): 21 s on 4 vCPUs (Intel Xeon 6975P-C).", "Our DFT code, r²SCAN DFPT Γ-point phonons, permittivity and Born charges with their ground state (20 atoms, 36 k-points, further k-points of its own for the field's response): 6 s on one H100 GPU.", "pydefect, finite-size charge corrections, 24 runs: 2 to 3 s each on 4 vCPUs (AMD EPYC), summing to 56 s.", "Its runs, timed or not, include those on the perfect crystal, and any on an element, but not those behind its hull of competing phases."]}}